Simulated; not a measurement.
{"formula": "K2PuZrTe4", "space_group": "P2/m", "property": "altermagnetism and spin splitting", "method": {"name": "r²SCAN+rVV10", "program": "dft", "known_error": "Its classing of a given order agreed with a second analysis for all 137 antiferromagnets in our tests, so it is as sure as the calculated order and structure."}, "notes": ["These values belong to the calculated collinear order, which may well not be the real one, and another order would have others.", "The values leave out spin–orbit coupling.", "The remaining notes are on the crystal's structure and ground state.", "A partly filled 5f shell has several states in r²SCAN, and a calculation can end in one that is up to 0.1 eV per atom above the lowest, with another gap and another ranking of the magnetic orders. In our tests, r²SCAN's volumes for metals with moments on plutonium ran from 6% too small to 10% too large.", "The moments on plutonium are the spins alone, without the orbital moment, which opposes the spin and is usually as large or larger. The real moments on plutonium, and their order, may be quite different, and in many such metals they vanish. With five 5f electrons plutonium's real moment is about 1 μB at most, and with six it is zero, so a larger spin here doesn't mean a larger real moment.", "DFT can miss strong correlation in the 5f bands of plutonium, so the real states at the Fermi level may be quite different.", "r²SCAN+rVV10 can give a metal moments that are too large, or that the real one lacks, and can choose the wrong order."], "caution": "The crystal's structure or ground state is in some doubt; see the notes after the results.", "structure": {"cell": {"a": 7.579, "b": 4.359, "c": 8.56, "beta": 106.89}, "sites": [["K", "1a", 0, 0, 0], ["K", "1e", 0.5, 0.5, 0], ["Pu", "1f", 0, 0.5, 0.5], ["Zr", "1g", 0.5, 0, 0.5], ["Te", "2m", 0.2545, 0, 0.7148], ["Te", "2n", 0.2793, 0.5, 0.2933]], "relaxed_in": "r²SCAN+rVV10", "starting_structure": "a calculated one from the Alexandria database"}, "values": {"is_altermagnet": false, "largest_spin_moment_within_a_sphere_μB": 5.12}, "ground_state": {"method": "r²SCAN+rVV10", "program": "dft", "energy_above_hull_meV_per_atom": 16, "magnetic_order": "antiferromagnetic", "kind_of_order_is_decided_in_this_method": false}, "notes_on_the_results": {"notes": ["In the calculated order, spins are parallel out to 7.58 Å, and opposed in all of the Pu–Pu pairs at 8.56 Å and in all of the Zr–Zr pairs at 8.56 Å. The real crystal's pattern can be another.", "It isn't an altermagnet, since a translation takes one spin's atoms to the other's, which makes the two spins' bands the same at every k-point. None of the orders that were searched is one.", "The remaining notes are on the crystal's structure and ground state.", "The magnetic order is undecided, since the lowest states are too close to rank with confidence."]}}